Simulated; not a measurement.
{"material": "amorphous SiO₂/largely crystalline HfO₂ with an oxide layer of 50% Ga and 50% Mo", "family": "dipole layers between amorphous silica and largely crystalline hafnia", "design": {"dopant": "Ga", "codopant": "Mo", "share": 50}, "added_cations_1e14_per_cm2": {"Ga": 3.63, "Mo": 3.63}, "method": "Learned potentials made this structure. NEP89 quenched the two films, and PET-MAD relaxed them, and then, with every mass set to 25 u, melted the middle of the stack at 5000 K, held it at 3200 K for 4.5 ps, cooled it to 1400 K in 9 ps and then to 100 K, and relaxed it. r²SCAN at 500 eV (PAW, Γ point, dipole correction) then relaxed it for up to 12 steps, towards 0.12 eV/Å. Atoms tagged 0 stayed where the potentials put them, and those tagged 2 moved as one body. The undoped stacks' and crystalline oxides' values were calculated beforehand in the DFT code, with the same PAW files. A threshold shift is the vacuum step of a blank, which is the same stack with a layer of HfO₂, less this stack's.", "check_against_measurements": "This method missed its check: for six elements, differences between mean shifts were 0.32 V off, where 0.25 was allowed and predicting no change gives 0.44. That supports a large change's direction, and not its size. The other quantities are unchecked. No measured shift was compared for Ga. No measured shift was compared for Mo.", "limits": "There is no silicon channel, gate metal or fixed charge, and the layer was put at the interface by hand. The potentials have no explicit long-range electrostatics. PET-MAD's energies favour large dipoles more than r²SCAN's do, so it probably exaggerates differences between layers. The slab's free faces can set its gap. The melt's height is fixed by an assumed volume for each oxide, which the added thickness mostly repeats.", "note": "This is one small glass. Its step scatters from glass to glass by 0.6 to 1.2 V, depending on the layer, so only the mean of many is a prediction. A state's shares are as the DFT code divides it among the atoms, and another division would give other shares.", "zero_of_the_shifts": "The blank only adds HfO₂ to HfO₂, which should shift nothing, yet its vacuum step lies 0.26 ± 0.05 V from that of the stack with no layer, for an unknown cause. So the zero of these shifts is unsure by about that much, and those from the blank were mostly more negative than the measured ones.", "threshold_shift_of_all_cells_V": {"mean": -0.004, "standard_error": 0.075, "cells": 128, "mean_from_the_stack_with_no_layer": 0.261}, "r2SCAN": {"vacuum_step_hafnia_less_silica_eV": -1.553, "slab_gap_eV": 2.547, "highest_filled_state_shares": {"Si": 0.0, "O": 0.93, "Hf": 0.06, "Mo": 0.01, "Ga": 0.0}, "lowest_empty_state_shares": {"Si": 0.0, "O": 0.37, "Hf": 0.05, "Mo": 0.57, "Ga": 0.01}, "threshold_shift_V": 0.08, "largest_force_left_eV_per_angstrom": 0.119, "dopants": {"Ga": {"effective_coordination_number": 4.06, "oxygen_bond_angstrom": 1.872, "share_of_its_oxygens_on_Si": 0.25, "share_of_its_oxygens_on_Hf": 0.42}, "Mo": {"effective_coordination_number": 3.79, "oxygen_bond_angstrom": 1.783, "share_of_its_oxygens_on_Si": 0.06, "share_of_its_oxygens_on_Hf": 0.5}}, "Si_O_Si_bridges": 47, "oxygens_on_one_Si": 3, "O_O_bonds": 0}, "structure_from_the_learned_potentials": {"cell_angstrom": [10.5, 10.5, 30.0], "elements": "Si Si O O O O O Si O O Si O O O Si O O O Si O O Si Si O O O O Si O O O O Si O Si O Si O Si O O O O O Si O Si Si Si O O Si Si O O O O O O Si O O O O O Si O Si Si O Si O O O O Hf O Hf Hf Hf O O O O O O Hf Hf Hf O O O Hf Hf Hf O O O O O Hf O O O O Hf Hf O O Hf O Hf O O O Hf Hf O O O Hf Hf O O Hf O Hf Hf O Hf O Hf O O O O O O O O O O O O Mo O O Ga O Mo O O Ga Ga Mo O O O O O Mo O O O O O O O Ga O", "tags": "00011101010000001100100100011011000111101101111110000000010110110001011022212212211211211212211211212222111122221212121212111122212211111111222211111111111111111111111111", "positions_angstrom": [[7.484, 8.54, 6.331], [7.099, 0.85, 6.32], [1.597, 6.34, 5.989], [5.506, 0.684, 12.167], [5.382, 4.555, 12.23], [8.113, 0.261, 11.736], [4.735, 9.194, 8.998], [1.759, 9.237, 11.709], [6.748, 2.186, 5.453], [9.99, 1.906, 11.365], [2.865, 2.581, 6.456], [6.34, 3.605, 7.564], [8.898, 7.745, 6.378], [1.711, 3.65, 6.019], [1.023, 4.974, 6.63], [5.766, 0.5, 7.219], [0.05, 5.636, 12.854], [8.079, 4.724, 12.04], [5.43, 6.338, 6.094], [4.28, 2.982, 5.816], [6.9, 2.59, 11.118], [6.027, 9.98, 8.47], [9.657, 0.68, 8.15], [10.029, 4.46, 10.006], [5.428, 6.012, 7.71], [2.886, 7.628, 7.946], [1.308, 4.886, 8.232], [3.808, 4.228, 11.864], [1.19, 6.349, 10.558], [9.919, 5.189, 6.438], [6.577, 0.357, 9.692], [0.266, 9.711, 17.209], [6.574, 5.019, 8.346], [10.076, 2.051, 8.944], [5.82, 3.424, 6.023], [1.621, 2.879, 10.279], [6.773, 0.986, 11.144], [3.42, 2.787, 12.494], [1.411, 6.274, 12.165], [6.456, 7.503, 5.665], [3.771, 1.399, 10.446], [4.775, 2.631, 17.422], [7.07, 8.876, 7.879], [1.682, 7.837, 12.585], [6.719, 4.188, 11.363], [6.553, 4.887, 9.924], [9.021, 5.185, 13.278], [3.771, 1.195, 12.164], [9.612, 0.316, 11.069], [3.097, 2.569, 8.055], [2.08, 8.963, 5.859], [1.762, 10.338, 6.69], [2.645, 7.499, 6.341], [8.332, 1.097, 7.339], [2.472, 10.2, 8.134], [7.482, 9.965, 5.519], [10.321, 6.966, 8.389], [2.409, 8.804, 10.285], [4.007, 6.961, 5.652], [0.429, 5.693, 9.33], [2.692, 10.437, 12.265], [2.395, 1.121, 5.935], [9.472, 10.28, 9.501], [3.828, 4.046, 10.226], [0.201, 0.15, 7.019], [9.241, 6.435, 7.268], [7.943, 5.784, 7.959], [0.035, 2.905, 10.185], [3.154, 8.936, 8.867], [0.219, 9.815, 11.696], [3.105, 2.679, 9.676], [5.884, 4.93, 5.367], [5.63, 4.22, 22.617], [5.633, 7.72, 22.61], [8.158, 0.726, 22.811], [2.988, 9.389, 19.552], [8.155, 7.725, 22.808], [4.374, 0.72, 24.194], [5.667, 0.737, 20.46], [9.624, 4.222, 24.206], [2.904, 7.717, 22.801], [6.379, 8.003, 18.745], [4.333, 4.615, 18.975], [0.383, 0.733, 22.613], [3.226, 8.896, 17.484], [8.978, 8.547, 15.521], [4.375, 4.218, 24.2], [6.297, 1.174, 17.155], [5.303, 8.641, 17.192], [5.664, 2.472, 24.574], [9.107, 7.83, 18.863], [0.38, 4.22, 22.623], [9.624, 7.723, 24.195], [10.444, 7.829, 20.295], [0.391, 4.325, 20.461], [3.224, 2.466, 24.629], [1.922, 5.746, 20.822], [9.4, 2.614, 20.469], [0.416, 9.475, 24.557], [6.693, 2.44, 21.102], [1.792, 9.471, 23.09], [0.382, 7.719, 22.612], [2.908, 0.723, 22.804], [3.225, 9.468, 24.615], [9.846, 5.976, 20.695], [0.4, 0.864, 20.397], [5.659, 4.045, 20.497], [7.137, 3.911, 19.109], [8.474, 5.978, 24.628], [9.627, 0.724, 24.197], [5.635, 0.73, 22.615], [1.788, 2.47, 23.103], [10.058, 1.498, 15.297], [5.663, 9.471, 24.562], [4.908, 10.486, 18.582], [7.04, 5.973, 23.099], [3.053, 2.479, 18.638], [8.155, 4.223, 22.82], [4.375, 9.619, 20.925], [3.225, 5.973, 24.625], [5.612, 7.788, 20.59], [7.042, 9.475, 23.098], [1.481, 2.555, 20.976], [3.544, 4.306, 15.725], [7.988, 9.388, 18.978], [6.363, 5.94, 20.934], [4.373, 7.718, 24.189], [1.788, 5.967, 23.102], [8.477, 9.474, 24.626], [2.719, 6.0, 18.983], [0.414, 5.975, 24.574], [7.04, 2.474, 23.105], [2.256, 1.536, 16.734], [3.85, 7.422, 19.824], [6.922, 9.444, 20.841], [1.484, 9.444, 20.925], [1.463, 7.723, 18.834], [9.553, 9.839, 20.282], [2.135, 0.725, 19.218], [4.204, 6.464, 17.286], [8.476, 2.473, 24.633], [5.664, 5.972, 24.566], [0.416, 2.47, 24.576], [2.904, 4.219, 22.817], [8.647, 2.977, 18.795], [6.254, 4.737, 16.089], [4.336, 2.308, 20.196], [8.574, 2.491, 15.196], [10.169, 1.535, 18.463], [4.748, 4.686, 16.856], [9.727, 4.289, 18.514], [2.127, 9.54, 15.209], [0.386, 1.118, 16.812], [3.215, 0.574, 15.493], [1.543, 8.606, 16.637], [6.853, 9.37, 13.803], [1.093, 7.056, 16.138], [6.276, 7.537, 15.768], [8.042, 2.465, 17.07], [8.933, 4.095, 14.437], [7.628, 8.016, 14.689], [4.06, 1.01, 13.942], [2.745, 5.352, 12.397], [6.89, 1.591, 15.084], [8.228, 6.601, 13.709], [4.957, 10.382, 15.943], [1.813, 4.106, 18.755], [7.251, 1.042, 19.032], [5.829, 0.422, 14.136], [7.118, 9.793, 17.113]]}, "structure_after_r2SCAN": {"cell_angstrom": [10.5, 10.5, 30.0], "elements": "Si Si O O O O O Si O O Si O O O Si O O O Si O O Si Si O O O O Si O O O O Si O Si O Si O Si O O O O O Si O Si Si Si O O Si Si O O O O O O Si O O O O O Si O Si Si O Si O O O O Hf O Hf Hf Hf O O O O O O Hf Hf Hf O O O Hf Hf Hf O O O O O Hf O O O O Hf Hf O O Hf O Hf O O O Hf Hf O O O Hf Hf O O Hf O Hf Hf O Hf O Hf O O O O O O O O O O O O Mo O O Ga O Mo O O Ga Ga Mo O O O O O Mo O O O O O O O Ga O", "tags": "00011101010000001100100100011011000111101101111110000000010110110001011022212212211211211212211211212222111122221212121212111122212211111111222211111111111111111111111111", "positions_angstrom": [[7.484, 8.54, 6.331], [7.099, 0.85, 6.32], [1.597, 6.34, 5.989], [5.619, 0.689, 12.155], [5.473, 4.509, 12.232], [8.191, 0.249, 11.713], [4.735, 9.194, 8.998], [1.848, 9.244, 11.739], [6.748, 2.186, 5.453], [10.058, 1.9, 11.366], [2.865, 2.581, 6.456], [6.34, 3.605, 7.564], [8.898, 7.745, 6.378], [1.711, 3.65, 6.019], [1.023, 4.974, 6.63], [5.766, 0.5, 7.219], [0.174, 5.604, 12.797], [8.161, 4.715, 12.036], [5.43, 6.338, 6.094], [4.28, 2.982, 5.816], [7.007, 2.583, 11.076], [6.027, 9.98, 8.47], [9.657, 0.68, 8.15], [10.076, 4.46, 10.023], [5.428, 6.012, 7.71], [2.886, 7.628, 7.946], [1.308, 4.886, 8.232], [3.902, 4.193, 11.859], [1.268, 6.355, 10.524], [9.919, 5.189, 6.438], [6.622, 0.347, 9.675], [0.585, 9.719, 17.259], [6.574, 5.019, 8.346], [10.076, 2.051, 8.944], [5.82, 3.424, 6.023], [1.664, 2.856, 10.267], [6.862, 0.982, 11.113], [3.51, 2.761, 12.511], [1.519, 6.266, 12.123], [6.456, 7.503, 5.665], [3.822, 1.369, 10.462], [5.14, 2.676, 17.457], [7.07, 8.876, 7.879], [1.77, 7.823, 12.579], [6.808, 4.174, 11.35], [6.594, 4.886, 9.925], [9.161, 5.15, 13.238], [3.887, 1.172, 12.192], [9.695, 0.313, 11.062], [3.097, 2.569, 8.055], [2.08, 8.963, 5.859], [1.762, 10.338, 6.69], [2.645, 7.499, 6.341], [8.332, 1.097, 7.339], [2.472, 10.2, 8.134], [7.482, 9.965, 5.519], [10.321, 6.966, 8.389], [2.456, 8.818, 10.302], [4.007, 6.961, 5.652], [0.449, 5.702, 9.33], [2.811, 10.41, 12.326], [2.395, 1.121, 5.935], [9.533, 10.266, 9.5], [3.9, 3.995, 10.225], [0.201, 0.15, 7.019], [9.241, 6.435, 7.268], [7.943, 5.784, 7.959], [0.079, 2.9, 10.177], [3.154, 8.936, 8.867], [0.316, 9.836, 11.704], [3.151, 2.641, 9.678], [5.884, 4.93, 5.367], [6.048, 4.271, 22.65], [6.051, 7.772, 22.643], [8.576, 0.778, 22.844], [3.418, 9.445, 19.598], [8.573, 7.776, 22.841], [4.792, 0.771, 24.227], [6.09, 0.789, 20.492], [10.042, 4.274, 24.239], [3.322, 7.768, 22.834], [6.765, 8.074, 18.779], [4.729, 4.651, 19.032], [0.801, 0.784, 22.646], [3.611, 8.927, 17.539], [9.278, 8.665, 15.348], [4.793, 4.27, 24.233], [6.666, 1.207, 17.178], [5.678, 8.67, 17.227], [6.082, 2.524, 24.607], [9.508, 7.861, 18.913], [0.798, 4.272, 22.656], [10.042, 7.775, 24.228], [10.861, 7.87, 20.336], [0.782, 4.367, 20.478], [3.642, 2.517, 24.662], [2.319, 5.807, 20.86], [9.796, 2.665, 20.512], [0.834, 9.526, 24.59], [7.114, 2.49, 21.134], [2.21, 9.522, 23.123], [0.8, 7.77, 22.645], [3.326, 0.775, 22.837], [3.643, 9.52, 24.648], [10.255, 6.018, 20.717], [0.8, 0.909, 20.434], [6.085, 4.09, 20.523], [7.528, 3.945, 19.114], [8.892, 6.03, 24.661], [10.045, 0.776, 24.231], [6.053, 0.782, 22.648], [2.206, 2.522, 23.136], [10.399, 1.494, 15.332], [6.082, 9.523, 24.595], [5.289, 10.556, 18.619], [7.458, 6.024, 23.132], [3.437, 2.518, 18.702], [8.574, 4.275, 22.853], [4.803, 9.665, 20.963], [3.644, 6.024, 24.659], [6.031, 7.83, 20.623], [7.461, 9.526, 23.131], [1.9, 2.608, 20.992], [4.027, 4.38, 15.685], [8.406, 9.429, 18.997], [6.788, 5.988, 20.968], [4.791, 7.769, 24.222], [2.206, 6.019, 23.135], [8.895, 9.525, 24.659], [3.138, 6.049, 19.02], [0.832, 6.026, 24.607], [7.458, 2.526, 23.138], [2.593, 1.549, 16.798], [4.255, 7.462, 19.888], [7.352, 9.486, 20.874], [1.902, 9.478, 20.964], [1.854, 7.765, 18.849], [9.969, 9.878, 20.324], [2.535, 0.764, 19.277], [4.591, 6.491, 17.344], [8.894, 2.524, 24.666], [6.082, 6.023, 24.599], [0.834, 2.521, 24.61], [3.322, 4.271, 22.85], [9.033, 2.988, 18.82], [6.689, 4.789, 16.183], [4.761, 2.351, 20.226], [8.893, 2.456, 15.198], [10.554, 1.55, 18.508], [5.159, 4.714, 16.896], [10.119, 4.298, 18.536], [2.487, 9.494, 15.297], [0.731, 1.116, 16.848], [3.521, 0.556, 15.561], [1.881, 8.595, 16.737], [7.012, 9.36, 13.768], [1.413, 7.06, 16.221], [6.663, 7.571, 15.838], [8.416, 2.475, 17.085], [9.149, 4.04, 14.375], [7.892, 8.056, 14.63], [4.267, 1.01, 13.973], [2.854, 5.347, 12.352], [7.196, 1.57, 15.086], [8.42, 6.575, 13.707], [5.289, 10.41, 15.968], [2.215, 4.166, 18.785], [7.652, 1.092, 19.058], [6.056, 0.451, 14.135], [7.482, 9.841, 17.152]]}, "run_times": ["melt and quench of 2 cells with the learned potential PET-MAD, 64 runs (170 atoms): 2,516 to 6,238 s each on 4 vCPUs (AMD EPYC, Intel Xeon).", "r²SCAN relaxation, 128 runs (170 atoms): 104 to 777 s each on 16 vCPUs (AMD EPYC, Intel Xeon).", "HSE06 single point, 4 runs (170 atoms): 717 to 987 s each on 16 vCPUs (AMD EPYC, Intel Xeon)."]}